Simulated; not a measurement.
{"material": "VAu₂ on F-terminated diamond(001)", "family": "contacts to diamond", "design": {"semiconductor": "diamond", "face": "(001)", "contact": "VAu2", "termination": "F"}, "name": "VAu₂ on F-terminated diamond(001)", "semiconductor": "diamond", "semiconductor_face": "(001)", "contact": "VAu2", "contact_structure": "relaxed from COD 1510476", "contact_space_group": "Cmcm", "spin": "none, so any magnetic order is left out", "terminating_element": "F", "segregated_element": null, "method": "Periodic cells of alternating semiconductor and contact, each with two interfaces and its own orientation of the contact, which takes the strain. The learned potential PET-MAD chose each cell's endings and arrangement. Our DFT code then relaxed all but the semiconductor's middle in r²SCAN (PAW, 480 eV). A barrier joins r²SCAN's Fermi level to the bulk's HSE06 band edges through the electrostatic potential in that middle, with spin–orbit coupling in the valence edge. It and the interface energy are means of the cell's two interfaces. The interface energy is against the bulk semiconductor and the strained contact, whose strain energy is the learned potential's, at the chemical potentials given, which are in the middle of any range that is left free, and against the pure element for any added atoms. That with no reservoir has each cell at the potentials that favour it least, of those that the two crystals allow. A relaxation has settled once its forces are under 0.12 eV/Å and the next step promises under 0.03 eV, or once they are under 0.35 eV/Å and two steps have gained under 0.03 eV.", "check_against_measurements": {"summary": "This method failed its comparison with measurements on such contacts. Against published hole barriers of 38 contacts on bare or terminated diamond, it was 0.62 eV off (root mean square), and 0.31 eV too high on average. The difference between two contacts or terminations was 0.66 eV off, which ties with the 0.67 eV of predicting none. Compounds and interface energies are unchecked. That comparison came before terminated faces were made to keep their order, and a rerun of most of those cases was no better. The calculated gap is 5.30 eV, against a measured 5.47 (as quoted by Baumann and Nemanich, Journal of Applied Physics 83, 2072, 1998). So these values are this method's, and aren't known to be a real contact's.", "properties": {}}, "notes": ["with one cell, the barrier is that of the arrangement found, and another search could give a different one", "the interface energy includes the added atoms' binding, against their own gas or crystal, so it can be negative", "every interface is clean and at 0 K; the search lets the outer 3 to 4 Å of each crystal mix, which for a reactive metal can take up most or all of the contact, as that may be only 11 Å thick", "the search is short and can miss the lowest arrangement, and the barriers have no image lowering or band bending", "the k-mesh is shifted to leave out the zone's centre, so states at a band's very edge aren't sampled; a negative barrier means that the Fermi level lies in the band, and its size is rough", "VASP supplied the band edges' small steps from the k-mesh to the true extrema, and the spin–orbit shift", "each face has one terminating atom for each of its outer atoms, and the search favoured arrangements that keep that layer on it under the contact"], "electron_barrier_eV": 1.68, "hole_barrier_eV": 3.62, "hse06_band_gap_eV": 5.3, "interface_energy_J_per_m2": -3.22, "interface_energy_with_no_reservoir_J_per_m2": -3.22, "values_are": "means over the cells", "cells_without_a_result": 0, "barrier_standard_error_eV": 0.23, "barrier_standard_error_is": "from the 0.23 eV by which such a contact's cells usually scatter", "chemical_potentials_against_the_elements_eV": {"C": 0.0, "V": 0.02, "Au": 0.02}, "cells": [{"contact_face": "(112)", "contact_strains_percent": [4.5, 3.5], "area_angstrom2": 50.7, "formula": "C144Au26F16V12", "electron_barrier_eV": 1.68, "hole_barrier_eV": 3.62, "interface_energy_J_per_m2": -3.22, "k_mesh": [6, 4, 1], "largest_force_eV_per_angstrom": 0.175, "relaxation_settled": true, "thickest_mixed_layer_angstrom": 0.0, "contact_atoms": 38, "contact_atoms_over_3.6_angstrom_from_the_semiconductors": 38, "structure_from_the_learned_potential": {"lattice_angstrom": [[5.035, 0.0, 0.0], [0.0, 10.071, 0.0], [0.177, -0.405, 34.285]], "species": ["V", "V", "Au", "V", "Au", "V", "Au", "Au", "Au", "Au", "Au", "F", "F", "F", "F", "F", "F", "F", "F", "C", "C", "C", "C", "C", "C", "C", "C", "C", "C", "C", "C", "C", "C", "C", "C", "C", "C", "C", "C", "C", "C", "C", "C", "C", "C", "C", "C", "C", "C", "C", "C", "C", "C", "C", "C", "C", "C", "C", "C", "C", "C", "C", "C", "C", "C", "C", "C", "C", "C", "C", "C", "C", "C", "C", "C", "C", "C", "C", "C", "C", "C", "C", "C", "C", "C", "C", "C", "C", "C", "C", "C", "C", "C", "C", "C", "C", "C", "C", "C", "C", "C", "C", "C", "C", "C", "C", "C", "C", "C", "C", "C", "C", "C", "C", "C", "C", "C", "C", "C", "C", "C", "C", "C", "C", "C", "C", "C", "C", "C", "C", "C", "C", "C", "C", "C", "C", "C", "C", "C", "C", "C", "C", "C", "C", "C", "C", "C", "C", "C", "C", "C", "C", "C", "C", "C", "C", "C", "C", "C", "C", "C", "C", "C", "F", "F", "F", "F", "F", "F", "F", "F", "Au", "Au", "Au", "Au", "Au", "Au", "V", "V", "Au", "V", "Au", "V", "Au", "Au", "Au", "V", "V", "Au", "Au", "Au", "Au", "V", "V", "Au", "Au", "Au", "Au"], "cartesian_positions_angstrom": [[1.169, 8.614, -14.928], [2.672, 5.043, -14.695], [3.667, 0.002, -14.531], [1.117, 0.929, -14.072], [5.501, 6.34, -13.488], [2.462, 8.091, -13.198], [2.215, 3.106, -12.712], [5.093, 9.006, -12.41], [4.737, 1.965, -12.158], [3.137, 5.741, -12.243], [2.496, 0.319, -11.852], [1.279, 7.544, -9.209], [3.799, 0.021, -9.193], [3.785, 5.044, -9.201], [3.79, 2.505, -9.2], [1.249, 2.507, -9.205], [1.265, 5.046, -9.211], [3.781, 7.554, -9.212], [1.241, 0.026, -9.199], [1.264, 8.009, -7.933], [3.776, 4.584, -7.926], [3.775, 9.622, -7.919], [1.257, 2.968, -7.933], [3.777, 2.968, -7.924], [3.78, 8.002, -7.93], [1.263, 4.586, -7.935], [1.258, 9.628, -7.922], [0.006, 7.636, -7.132], [2.514, 2.604, -7.131], [2.516, 9.992, -7.121], [0.002, 2.594, -7.134], [5.04, 4.95, -7.132], [2.52, 7.636, -7.13], [2.518, 4.958, -7.128], [0.0, 9.992, -7.124], [5.038, 6.292, -6.322], [2.519, 1.262, -6.315], [2.52, 6.297, -6.313], [-0.005, 1.258, -6.311], [5.032, 3.772, -6.15], [2.517, 3.78, -6.146], [0.003, 8.813, -6.147], [2.52, 8.814, -6.145], [1.259, 6.293, -5.389], [3.773, 1.264, -5.382], [3.781, 6.3, -5.388], [1.259, 1.261, -5.388], [3.775, 3.781, -5.291], [1.262, 8.809, -5.29], [3.779, 8.812, -5.293], [1.255, 3.777, -5.293], [1.258, 7.541, -4.449], [3.776, 0.01, -4.45], [1.258, 0.009, -4.452], [1.259, 5.045, -4.45], [3.778, 2.514, -4.448], [3.776, 5.05, -4.45], [3.776, 7.548, -4.448], [1.259, 2.509, -4.449], [2.518, 7.553, -3.561], [2.518, 0.0, -3.561], [2.518, 2.518, -3.561], [2.518, 5.036, -3.561], [0.0, 7.553, -3.561], [0.0, 0.0, -3.561], [0.0, 2.518, -3.561], [5.036, 5.036, -3.561], [2.518, 8.812, -2.67], [2.518, 1.259, -2.67], [2.518, 3.777, -2.67], [2.518, 6.294, -2.67], [0.0, 8.812, -2.67], [0.0, 1.259, -2.67], [5.036, 3.777, -2.67], [5.036, 6.294, -2.67], [3.777, 6.294, -1.78], [3.777, 8.812, -1.78], [3.777, 1.259, -1.78], [3.777, 3.777, -1.78], [1.259, 6.294, -1.78], [1.259, 8.812, -1.78], [1.259, 1.259, -1.78], [1.259, 3.777, -1.78], [3.777, 7.553, -0.89], [3.777, 10.071, -0.89], [3.777, 2.518, -0.89], [3.777, 5.036, -0.89], [1.259, 7.553, -0.89], [1.259, 10.071, -0.89], [1.259, 2.518, -0.89], [1.259, 5.036, -0.89], [0.0, 5.036, 0.0], [0.0, 7.553, 0.0], [0.0, 0.0, 0.0], [0.0, 2.518, 0.0], [2.518, 5.036, 0.0], [2.518, 7.553, 0.0], [2.518, 0.0, 0.0], [2.518, 2.518, 0.0], [0.0, 6.294, 0.89], [0.0, 8.812, 0.89], [0.0, 1.259, 0.89], [5.036, 3.777, 0.89], [2.518, 6.294, 0.89], [2.518, 8.812, 0.89], [2.518, 1.259, 0.89], [2.518, 3.777, 0.89], [1.259, 3.777, 1.78], [1.259, 6.294, 1.78], [1.259, 8.812, 1.78], [1.259, 1.259, 1.78], [3.777, 3.777, 1.78], [3.777, 6.294, 1.78], [3.777, 8.812, 1.78], [3.777, 1.259, 1.78], [1.259, 5.036, 2.67], [1.259, 7.553, 2.67], [1.259, 0.0, 2.67], [1.259, 2.518, 2.67], [3.777, 5.036, 2.67], [3.777, 7.553, 2.67], [3.777, 0.0, 2.67], [3.777, 2.518, 2.67], [2.518, 2.518, 3.561], [2.518, 5.036, 3.561], [2.518, 7.553, 3.561], [2.518, 0.0, 3.561], [5.036, 2.518, 3.561], [5.036, 5.036, 3.561], [5.036, 7.553, 3.561], [0.0, 0.0, 3.561], [2.517, 8.812, 4.404], [2.517, 3.776, 4.406], [5.036, 8.81, 4.403], [-0.001, 3.778, 4.407], [5.031, 6.292, 4.495], [2.52, 1.26, 4.495], [0.002, 1.259, 4.495], [2.512, 6.295, 4.494], [3.777, 8.814, 5.256], [3.776, 3.781, 5.262], [1.259, 8.812, 5.257], [1.258, 3.774, 5.263], [1.254, 6.296, 5.423], [3.772, 6.297, 5.422], [3.78, 1.264, 5.424], [1.261, 1.263, 5.425], [3.781, 4.96, 6.244], [1.251, 2.6, 6.248], [3.774, 2.604, 6.244], [1.254, 4.957, 6.243], [3.778, 9.992, 6.241], [1.258, 7.635, 6.24], [1.273, 9.99, 6.24], [3.774, 7.636, 6.237], [2.513, 2.972, 7.042], [2.518, 4.595, 7.043], [5.044, 9.621, 7.029], [2.517, 8.0, 7.044], [5.036, 4.588, 7.052], [-0.005, 2.97, 7.048], [2.525, 9.612, 7.041], [5.034, 8.006, 7.035], [2.515, 2.5, 8.318], [2.508, 5.061, 8.317], [5.039, 5.052, 8.328], [0.009, 0.015, 8.311], [2.539, 0.016, 8.323], [2.509, 7.543, 8.324], [5.035, 2.513, 8.33], [5.042, 7.554, 8.316], [1.332, 10.259, 10.775], [1.156, 2.929, 11.23], [3.908, 9.023, 11.686], [1.507, 7.564, 11.332], [3.969, 6.014, 11.552], [1.346, 5.244, 12.69], [2.29, 1.07, 13.015], [5.026, 1.118, 12.847], [3.656, 3.374, 12.679], [3.306, 7.27, 13.751], [1.046, 8.64, 13.87], [1.029, 2.949, 14.043], [3.723, -0.284, 14.764], [2.836, 4.853, 15.051], [0.232, 6.19, 15.215], [1.229, 0.902, 15.267], [2.754, 7.411, 15.794], [3.771, 2.305, 15.702], [1.194, 3.223, 16.77], [0.231, 8.582, 16.783], [2.677, -0.314, 17.299], [3.839, 4.52, 17.597], [0.443, 0.912, 18.105], [1.292, 5.86, 17.8], [3.803, 7.003, 18.659], [2.987, 2.103, 18.713], [0.328, 3.325, 19.663]]}, "structure_relaxed_in_r2scan": {"lattice_angstrom": [[5.035, 0.0, 0.0], [0.0, 10.071, 0.0], [0.164, -0.428, 34.78]], "species": ["V", "V", "Au", "V", "Au", "V", "Au", "Au", "Au", "Au", "Au", "F", "F", "F", "F", "F", "F", "F", "F", "C", "C", "C", "C", "C", "C", "C", "C", "C", "C", "C", "C", "C", "C", "C", "C", "C", "C", "C", "C", "C", "C", "C", "C", "C", "C", "C", "C", "C", "C", "C", "C", "C", "C", "C", "C", "C", "C", "C", "C", "C", "C", "C", "C", "C", "C", "C", "C", "C", "C", "C", "C", "C", "C", "C", "C", "C", "C", "C", "C", "C", "C", "C", "C", "C", "C", "C", "C", "C", "C", "C", "C", "C", "C", "C", "C", "C", "C", "C", "C", "C", "C", "C", "C", "C", "C", "C", "C", "C", "C", "C", "C", "C", "C", "C", "C", "C", "C", "C", "C", "C", "C", "C", "C", "C", "C", "C", "C", "C", "C", "C", "C", "C", "C", "C", "C", "C", "C", "C", "C", "C", "C", "C", "C", "C", "C", "C", "C", "C", "C", "C", "C", "C", "C", "C", "C", "C", "C", "C", "C", "C", "C", "C", "C", "F", "F", "F", "F", "F", "F", "F", "F", "Au", "Au", "Au", "Au", "Au", "Au", "V", "V", "Au", "V", "Au", "V", "Au", "Au", "Au", "V", "V", "Au", "Au", "Au", "Au", "V", "V", "Au", "Au", "Au", "Au"], "cartesian_positions_angstrom": [[1.126, 8.655, -15.293], [2.625, 5.01, -15.054], [3.639, -0.046, -14.877], [1.105, 0.922, -14.434], [5.491, 6.418, -13.876], [2.466, 8.116, -13.511], [2.203, 3.098, -13.012], [5.14, 9.073, -12.719], [4.74, 2.032, -12.476], [3.157, 5.716, -12.613], [2.556, 0.344, -12.15], [1.258, 7.549, -9.207], [3.778, 0.008, -9.202], [3.778, 5.039, -9.203], [3.773, 2.509, -9.21], [1.26, 2.516, -9.208], [1.256, 5.041, -9.207], [3.777, 7.552, -9.21], [1.256, 0.01, -9.2], [1.259, 8.002, -7.94], [3.776, 4.587, -7.934], [3.776, 9.624, -7.935], [1.259, 2.966, -7.94], [3.776, 2.964, -7.943], [3.778, 8.002, -7.941], [1.258, 4.589, -7.94], [1.259, 9.625, -7.934], [0.0, 7.633, -7.132], [2.518, 2.597, -7.133], [2.518, 9.994, -7.128], [-0.001, 2.596, -7.134], [5.036, 4.959, -7.131], [2.519, 7.632, -7.134], [2.516, 4.958, -7.132], [-0.001, 9.995, -7.13], [5.035, 6.296, -6.317], [2.517, 1.261, -6.317], [2.518, 6.296, -6.318], [0.0, 1.261, -6.316], [5.035, 3.776, -6.148], [2.518, 3.777, -6.147], [-0.0, 8.813, -6.147], [2.518, 8.811, -6.146], [1.259, 6.294, -5.391], [3.776, 1.259, -5.39], [3.776, 6.294, -5.391], [1.259, 1.259, -5.389], [3.777, 3.776, -5.295], [1.258, 8.812, -5.294], [3.777, 8.812, -5.294], [1.258, 3.777, -5.296], [1.259, 7.544, -4.45], [3.777, 0.008, -4.45], [1.259, 0.009, -4.449], [1.259, 5.044, -4.45], [3.777, 2.509, -4.45], [3.776, 5.044, -4.45], [3.776, 7.544, -4.45], [1.259, 2.51, -4.45], [2.518, 7.553, -3.561], [2.518, 0.0, -3.561], [2.518, 2.518, -3.561], [2.518, 5.036, -3.561], [0.0, 7.553, -3.561], [0.0, 0.0, -3.561], [0.0, 2.518, -3.561], [5.036, 5.036, -3.561], [2.518, 8.812, -2.67], [2.518, 1.259, -2.67], [2.518, 3.777, -2.67], [2.518, 6.294, -2.67], [0.0, 8.812, -2.67], [0.0, 1.259, -2.67], [5.036, 3.777, -2.67], [5.036, 6.294, -2.67], [3.777, 6.294, -1.78], [3.777, 8.812, -1.78], [3.777, 1.259, -1.78], [3.777, 3.777, -1.78], [1.259, 6.294, -1.78], [1.259, 8.812, -1.78], [1.259, 1.259, -1.78], [1.259, 3.777, -1.78], [3.777, 7.553, -0.89], [3.777, 10.071, -0.89], [3.777, 2.518, -0.89], [3.777, 5.036, -0.89], [1.259, 7.553, -0.89], [1.259, 10.071, -0.89], [1.259, 2.518, -0.89], [1.259, 5.036, -0.89], [0.0, 5.036, 0.0], [0.0, 7.553, 0.0], [0.0, 0.0, 0.0], [0.0, 2.518, 0.0], [2.518, 5.036, 0.0], [2.518, 7.553, 0.0], [2.518, 0.0, 0.0], [2.518, 2.518, 0.0], [0.0, 6.294, 0.89], [0.0, 8.812, 0.89], [0.0, 1.259, 0.89], [5.036, 3.777, 0.89], [2.518, 6.294, 0.89], [2.518, 8.812, 0.89], [2.518, 1.259, 0.89], [2.518, 3.777, 0.89], [1.259, 3.777, 1.78], [1.259, 6.294, 1.78], [1.259, 8.812, 1.78], [1.259, 1.259, 1.78], [3.777, 3.777, 1.78], [3.777, 6.294, 1.78], [3.777, 8.812, 1.78], [3.777, 1.259, 1.78], [1.259, 5.036, 2.67], [1.259, 7.553, 2.67], [1.259, 0.0, 2.67], [1.259, 2.518, 2.67], [3.777, 5.036, 2.67], [3.777, 7.553, 2.67], [3.777, 0.0, 2.67], [3.777, 2.518, 2.67], [2.518, 2.518, 3.561], [2.518, 5.036, 3.561], [2.518, 7.553, 3.561], [2.518, 0.0, 3.561], [5.036, 2.518, 3.561], [5.036, 5.036, 3.561], [5.036, 7.553, 3.561], [0.0, 0.0, 3.561], [2.518, 8.812, 4.407], [2.518, 3.777, 4.408], [5.036, 8.812, 4.406], [0.0, 3.777, 4.407], [5.036, 6.294, 4.501], [2.518, 1.259, 4.501], [0.0, 1.259, 4.501], [2.518, 6.294, 4.501], [3.777, 8.81, 5.258], [3.777, 3.777, 5.259], [1.259, 8.81, 5.258], [1.259, 3.779, 5.26], [1.259, 6.293, 5.427], [3.778, 6.292, 5.427], [3.777, 1.259, 5.427], [1.259, 1.259, 5.426], [3.777, 4.957, 6.246], [1.258, 2.596, 6.243], [3.774, 2.596, 6.244], [1.262, 4.958, 6.247], [3.778, 9.992, 6.242], [1.259, 7.629, 6.243], [1.259, 9.992, 6.242], [3.777, 7.629, 6.242], [2.516, 2.967, 7.05], [2.52, 4.588, 7.056], [5.036, 9.619, 7.046], [2.519, 8.0, 7.047], [5.037, 4.591, 7.053], [-0.002, 2.969, 7.046], [2.519, 9.622, 7.046], [5.035, 7.997, 7.05], [2.516, 2.516, 8.318], [2.52, 5.04, 8.324], [5.038, 5.044, 8.32], [0.0, 0.002, 8.312], [2.521, 0.004, 8.313], [2.521, 7.546, 8.314], [5.035, 2.518, 8.313], [5.035, 7.544, 8.317], [1.364, 10.297, 11.14], [1.118, 2.937, 11.518], [3.936, 9.078, 11.978], [1.623, 7.604, 11.457], [4.109, 6.159, 11.664], [1.402, 5.322, 12.871], [2.297, 1.26, 13.334], [4.997, 1.222, 13.197], [3.713, 3.565, 12.903], [3.212, 7.185, 13.937], [0.992, 8.594, 14.057], [1.054, 3.027, 14.324], [3.599, -0.388, 14.877], [2.809, 4.86, 15.305], [0.198, 6.177, 15.401], [1.094, 0.869, 15.384], [2.696, 7.382, 16.045], [3.724, 2.244, 15.84], [1.148, 3.174, 16.979], [0.171, 8.568, 16.945], [2.615, -0.322, 17.465], [3.828, 4.469, 17.766], [0.393, 0.874, 18.318], [1.236, 5.823, 17.98], [3.732, 6.946, 18.775], [2.958, 2.07, 18.887], [0.306, 3.276, 19.835]]}}], "run_times": ["structure search with the learned potential PET-MAD (198 atoms): 1,121 s on 16 vCPUs (Intel Xeon).", "r²SCAN relaxation in our DFT code (198 atoms): 766 s on 16 vCPUs (Intel Xeon).", "r²SCAN single point in our DFT code (198 atoms): 976 s on 16 vCPUs (Intel Xeon)."]}